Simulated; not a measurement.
{"title": "On fluorinated wurtzite ZnO(10-10), with 11.9 F per nm², In(CH₃)₃ hands one CH₃ to one Zn atom, and leaves with one of the surface's halogen atoms", "sort": "barrier of a ligand exchange", "process": "A model of a step in thermal atomic layer etching. Materials and reagents are varied systematically, so this pair needn't be a known or workable etch.", "equation": "F* + In(CH₃)₃ → CH₃* + InF(CH₃)₂", "notation": "A star marks what is bound to the surface. Each gas is the one written molecule, though some would condense or form dimers, as those of Al and Ga do strongly.", "surface": "fluorinated wurtzite ZnO(10-10), with 11.9 F per nm². The reacting atom is one of the top Zn atoms, chosen for its bonds to F. It starts with 4 F and 1 O as neighbours, of which no F is terminal. Only paths that hand the ligand to that atom were searched.", "series": [{"series": "On fluorides and fluorinated surfaces, In(CH₃)₃ hands one CH₃ to a metal atom, and leaves with one of the surface's halogen atoms", "what_changes": "the surface", "here": "fluorinated wurtzite ZnO(10-10), with 11.9 F per nm²"}, {"series": "On fluorinated wurtzite ZnO(10-10), with 11.9 F per nm², a reagent hands one CH₃ to one Zn atom, and leaves with one of the surface's halogen atoms", "what_changes": "the reagent", "here": "In(CH₃)₃"}, {"series": "On fluorinated wurtzite ZnO(10-10), with 11.9 F per nm², M(CH₃)₃ hands one CH₃ to one Zn atom, and leaves with one of the surface's halogen atoms", "what_changes": "the central atom M", "here": "In"}], "method": {"slab": "The slab was cut from the bulk crystal, with 4 bilayers, of which the lowest 2 are held. Some of the top layer's O were each exchanged for two F, at places that were sought with the learned potential PET-MAD and ranked in r²SCAN+rVV10. That layer is an oxyfluoride, with about a quarter of the F below the surface. Its back has the same ending, which is held too. For this record DFT relaxed all but the 72 held atoms of the slab's 144 (Zn₆₄O₄₈F₃₂), in a periodic cell of 12.23 by 12.23 Å at 116° (1.34 nm²) that is 30 Å high.", "dft": "Plane-wave PAW DFT, with a cutoff of 570 eV (around which the plane waves fade out), the Γ point alone, Gaussian smearing of 0.02 eV and a dipole correction. Each gas is one molecule in a box, at the same cutoff. Structures were converged on r²SCAN+rVV10's own forces, to 0.03 eV/Å unless a doubt says otherwise, by our optimiser, in which a learned potential only chooses the next point. Each energy is then a single point with a search for lower electronic states, magnetic ones included. The values in HSE06-D3(BJ), rev-vdW-DF2 and RPBE are such single points on r²SCAN+rVV10's structures, and not those methods' own minima or saddles. RPBE has no dispersion term, so can put a state that dispersion binds, as it does a large adsorbed molecule, far too high.", "search": "Paths were searched with the potential PET-MAD (PET-MAD-S 1.6, learned from r²SCAN without spin), with D3(BJ) added. From 48 choices of reacting atoms it relaxed 274 poses with the bonds half made, tried to climb from 56 of them to saddles, and drove the bonds from 20 other starts, and found 39 paths, repeats included. The choices were of these sorts: In goes to a bridging F of the same Zn atom; In goes to a bridging F that isn't bonded to that Zn atom. 3 of the lowest paths were then tried in DFT. The record gives one that runs downhill from the gas if there is one, and otherwise the lowest, preferring those without side reactions. Each saddle has a negative curvature in DFT, and was followed down on both sides. A lower path, or another reaction altogether, may exist. Any barrier between the gas and the path's start wasn't searched for in DFT. Where a path's products lie above its saddle, it was ranked mostly by their energy in the potential. The potential also searched for deeper bound states, from about 30 starts in which the ligand had already passed. DFT relaxed the adsorbed complex from a given start, which came from a separate calculation of this gas's adsorption anywhere on this face.", "zero_point_terms": "They are harmonic, from the vibrations of 17 atoms at and around the reacting bonds, with all the others held. None is given for a value whose free molecule isn't wholly among those atoms.", "warnings": "The optimiser's points go through the program's interface for dynamics, which can warn of a trajectory's energy whenever the search jumps to an unrelated structure. A real change of electronic state at a given structure shows against its single point, and is then listed as a doubt."}, "known_errors": ["This sort missed our check against the temperatures at which chlorosilanes begin to exchange Cl for F on fluoride powders, which tests only an order. Over 14 cases, the path's highest point over the free reagent in r²SCAN+rVV10 put 16 of 22 like pairs (73%) in the measured order, where the mark was 75% and chance gives 50%. No other reagent or sort of surface was tested. Si(CH₃)₄, which doesn't react, lay above SiCl₄ on 5 of the 5 fluorides that have both values, where the mark was 5 of 6. No single step's measured barrier was found.", "A search with twice the effort and another seed led DFT to a highest saddle or a product over 0.1 eV lower in 8 of 28 repeated cases (by up to 1.19 eV), and to another sort of outcome in 3. On bare oxides alone, it found a lower one in 4 of 7. A finer k-mesh changed 14 cases' energies by 0.003 eV on average (0.4% of their mean size), and by at most 0.01.", "Molecules and crystals passed our check of the changes between like cases, against measured or tabulated enthalpies, which include the vibrations that these energies lack. r²SCAN+rVV10's mean errors, with their shares of the enthalpies' mean size, were 0.17 eV (5%) for 19 sublimations of halides, 0.10 eV (9%) for 13 gaseous dimers and adducts, 0.31 eV (33%) for 9 gas reactions that each exchange two to four F for Cl (half of it from InF₃ alone) and 0.33 eV (35%) for 4 reactions that form gaseous acetylacetonates. In the first two groups its values mostly lie above the enthalpies. On r²SCAN+rVV10's structures the four shares were 4, 8, 50 and 52% in HSE06-D3(BJ); 11, 10, 39 and 46% in rev-vdW-DF2; 43, 42, 41 and 53% in RPBE; 4, 5, 35 and 24% in ωB97M-V.", "Energies are electronic ones, extrapolated to no smearing, with no zero-point, thermal or entropy terms and no spin–orbit coupling. They hold for this slab and coverage, and the slab's size wasn't varied for this case."], "doubts": ["Some of these results are doubtful; see the notes after them."], "reacting_bonds": {"site_and_mechanism": "In goes to a bridging F of the same Zn atom", "bonds_to_form": ["C154–Zn131", "In145–F139"], "bonds_to_break": ["In145–C154"], "bonds_free_to_break_or_stay": ["F139–Zn131", "F139–Zn136"]}, "outcome": "One saddle was found on the path. This path's largest rise is from the adsorbed complex to the products apart. Off this path, a larger rise is the leaving molecule's desorption (with any later settling of the surface), after the exchange, from the most strongly bound state that a separate search found.", "values": [{"quantity": "barrier", "definition": "The energy of the saddle less that of the adsorbed complex. The path itself starts 0.72 eV above the latter, and no barrier between those two was calculated.", "eV": {"r²SCAN+rVV10": 0.76, "HSE06-D3(BJ)": 0.65, "rev-vdW-DF2": 0.86, "RPBE": 0.98}, "agreement": "The slab's 3 methods with dispersion span 0.21 eV, or 28% of r²SCAN+rVV10's value.", "zero_point_term_to_add_eV": {"r²SCAN+rVV10": -0.03}}, {"quantity": "saddle's energy from the gas", "definition": "The energy of the saddle less that of the reactants apart. It's negative where the saddle lies below the gas's level.", "eV": {"r²SCAN+rVV10": -0.7, "HSE06-D3(BJ)": -0.59, "rev-vdW-DF2": -0.37, "RPBE": 0.71}, "agreement": "The slab's 3 methods with dispersion agree on the sign, and span 0.33 eV, or 47% of r²SCAN+rVV10's value. RPBE, without dispersion, has the opposite sign to r²SCAN+rVV10."}, {"quantity": "reverse barrier", "definition": "The energy of the saddle less that of the path's end.", "eV": {"r²SCAN+rVV10": 0.72, "HSE06-D3(BJ)": 0.64, "rev-vdW-DF2": 0.83, "RPBE": 0.93}, "agreement": "The slab's 3 methods with dispersion span 0.19 eV, or 26% of r²SCAN+rVV10's value.", "zero_point_term_to_add_eV": {"r²SCAN+rVV10": -0.04}}, {"quantity": "largest rise", "definition": "Each method's own largest rise from one state to a later one, between the reactants and the products, among the path's states that it calculated. In r²SCAN+rVV10 it's from the adsorbed complex to the products apart.", "eV": {"r²SCAN+rVV10": 1.72, "HSE06-D3(BJ)": 1.56, "rev-vdW-DF2": 1.39, "RPBE": 0.98}, "agreement": "The slab's 3 methods with dispersion span 0.33 eV, or 19% of r²SCAN+rVV10's value."}, {"quantity": "adsorption energy", "definition": "The energy of the adsorbed complex less that of the reactants apart. It's negative where the gas binds. That state is a chemically bound adduct, with In145–F139 formed.", "eV": {"r²SCAN+rVV10": -1.46, "HSE06-D3(BJ)": -1.24, "rev-vdW-DF2": -1.22, "RPBE": -0.28}, "agreement": "The slab's 3 methods with dispersion agree on the sign, and span 0.24 eV, or 16% of r²SCAN+rVV10's value. RPBE, without dispersion, has the same sign as r²SCAN+rVV10."}, {"quantity": "reaction energy", "definition": "The energy of the products apart less that of the reactants apart. It's negative where the step releases energy. The surface after was relaxed from this path's end, and may not be in its lowest form.", "eV": {"r²SCAN+rVV10": 0.26, "HSE06-D3(BJ)": 0.32, "rev-vdW-DF2": 0.17, "RPBE": 0.36}, "agreement": "The slab's 3 methods with dispersion agree on the sign, and span 0.15 eV, or 58% of r²SCAN+rVV10's value. RPBE, without dispersion, has the same sign as r²SCAN+rVV10."}, {"quantity": "reaction energy before anything leaves", "definition": "The energy of the path's end less that of the reactants apart.", "eV": {"r²SCAN+rVV10": -1.41, "HSE06-D3(BJ)": -1.22, "rev-vdW-DF2": -1.2, "RPBE": -0.22}, "agreement": "The slab's 3 methods with dispersion agree on the sign, and span 0.21 eV, or 15% of r²SCAN+rVV10's value. RPBE, without dispersion, has the same sign as r²SCAN+rVV10."}, {"quantity": "desorption energy of what leaves", "definition": "The energy of the products apart less that of the path's end. It includes the surface's relaxation afterwards, and no barrier to it was searched for.", "eV": {"r²SCAN+rVV10": 1.67, "HSE06-D3(BJ)": 1.55, "rev-vdW-DF2": 1.37, "RPBE": 0.59}, "agreement": "The slab's 3 methods with dispersion agree on the sign, and span 0.30 eV, or 18% of r²SCAN+rVV10's value. RPBE, without dispersion, has the same sign as r²SCAN+rVV10."}, {"quantity": "reaction energy once the surface has settled", "definition": "The same equation's energy, with the surface after in the lowest form that a separate search found for the ligand on that atom. It was relaxed by DFT, at a cutoff of 570 eV throughout, and no path to it was calculated. This record's doubts don't cover that form. In that form the metal atom has moved by 4.5 Å, and the value includes that. In that form, 1 of the surface's own O has changed site. That state's energy includes this, on which the methods can differ much.", "eV": {"r²SCAN+rVV10": -0.09, "rev-vdW-DF2": -0.2, "RPBE": -0.21, "HSE06-D3(BJ)": 0.03}, "agreement": "The slab's 3 methods with dispersion lie on both sides of zero, and span 0.23 eV. RPBE, without dispersion, has the same sign as r²SCAN+rVV10."}, {"quantity": "energy of the deepest bound state that a separate search found", "definition": "From the reactants apart. The potential proposed it, and DFT relaxed it. The way into it wasn't calculated. In it the exchange is done, and the molecule that is to leave is still adsorbed. It has the bonds Zn131–F144 2.12, Zn131–C154 1.94, Zn133–F144 2.05, F142–In145 2.31, F144–In145 2.25, In145–C146 2.12 and In145–C150 2.12 Å.", "eV": {"r²SCAN+rVV10": -2.1, "HSE06-D3(BJ)": -1.7, "rev-vdW-DF2": -1.62, "RPBE": 0.01}, "agreement": "The slab's 3 methods with dispersion agree on the sign, and span 0.48 eV, or 23% of r²SCAN+rVV10's value."}, {"quantity": "rise from that state", "definition": "The energy of the leaving gas and the surface after the step, less that state's. It is the leaving molecule's desorption (with any later settling of the surface), after the exchange, from the most strongly bound state that a separate search found. It matters only if the molecule reaches that state. The other values count from the path's own states.", "eV": {"r²SCAN+rVV10": 2.36, "HSE06-D3(BJ)": 2.03, "rev-vdW-DF2": 1.79, "RPBE": 0.36}, "agreement": "The slab's 3 methods with dispersion span 0.57 eV, or 24% of r²SCAN+rVV10's value."}], "rate_constants": {"about": "log₁₀ of rates in s⁻¹ over one saddle at one site, by harmonic transition-state theory. Each takes its method's energies, and r²SCAN+rVV10's quantum vibrations of the atoms that the zero-point terms cover, with those under 50 cm⁻¹ raised to that. The spread is that of the methods with dispersion. It isn't the whole error, since tunnelling, other paths, anharmonic motion and the other atoms' entropy are left out. None is given where a barrier is too low for the theory, or from a molecule that the method binds by under 3kT. They haven't been checked against measurements, and aren't rates of growth or etching.", "tables": [{"of": "From the adsorbed complex over the saddle. The molecule can desorb instead, so this doesn't rank gases by how readily they react. The products lie above this saddle, so the whole step can be far slower.", "rates": [{"celsius": 150, "log10_per_second": {"r²SCAN+rVV10": 3.6, "HSE06-D3(BJ)": 4.9, "rev-vdW-DF2": 2.5, "RPBE": 1.0}, "spread_in_decades": 2.4}, {"celsius": 250, "log10_per_second": {"r²SCAN+rVV10": 5.3, "HSE06-D3(BJ)": 6.4, "rev-vdW-DF2": 4.4, "RPBE": 3.1}, "spread_in_decades": 2.0}, {"celsius": 350, "log10_per_second": {"r²SCAN+rVV10": 6.4, "HSE06-D3(BJ)": 7.3, "rev-vdW-DF2": 5.7, "RPBE": 4.6}, "spread_in_decades": 1.6}]}, {"of": "Backwards from the path's end over the saddle. The molecule can desorb instead, so this doesn't rank gases by how readily they react.", "rates": [{"celsius": 150, "log10_per_second": {"r²SCAN+rVV10": 4.1, "HSE06-D3(BJ)": 5.1, "rev-vdW-DF2": 2.7, "RPBE": 1.6}, "spread_in_decades": 2.4}, {"celsius": 250, "log10_per_second": {"r²SCAN+rVV10": 5.7, "HSE06-D3(BJ)": 6.5, "rev-vdW-DF2": 4.6, "RPBE": 3.6}, "spread_in_decades": 1.9}, {"celsius": 350, "log10_per_second": {"r²SCAN+rVV10": 6.8, "HSE06-D3(BJ)": 7.4, "rev-vdW-DF2": 5.8, "RPBE": 5.0}, "spread_in_decades": 1.6}]}]}, "notes": ["The bond In145–F139 is already made at the path's start, so the reagent is chemically bound there, and any barrier to that bond's forming is unknown."], "states": {"about": "All of these are r²SCAN+rVV10's, unless a key names another method. An atom's number is its place in the cell, and a bonded neighbour is any atom within about 1.3 times the sum of the covalent radii, which at a saddle can be a mere contact. Energies count from the surface before the step, with any arriving gas far away. An imaginary wavenumber is from DFT's curvature along a direction that the optimiser's model gave, so its size is a lower limit. Stiff vibrations are the harmonic ones above 1300 cm⁻¹, of the atoms around the reacting bonds alone. A slab's gap and edges are those of the whole thin slab at its k-points, surface states and underside included, so they aren't the material's own. Where a molecule has no bound empty level, its LUMO is a state of its box. The dipole is the whole cell's, and is positive where its positive end is on top. A bond is called parted once it's over a fifth longer than at first, so its atoms can still be bonded neighbours.", "in_order": [{"state": "the surface before the step", "is": "a minimum", "lengths_Å": {"F139–Zn131": 1.92, "F139–Zn136": 1.95}, "bonded_neighbours_Å": {"Zn131": "F139 1.92, F144 1.94, F122 2.08, F107 2.23, O117 2.01", "Zn136": "O128 1.90, O120 2.09, F141 1.94, F139 1.95", "F139": "Zn131 1.92, Zn136 1.95"}, "bader_charges_e": {"Zn131": 1.46, "Zn136": 1.41, "F139": -0.74}, "gap_eV": {"r²SCAN+rVV10": 1.79, "HSE06-D3(BJ)": 3.08}, "band_edges_from_the_vacuum_eV": {"r²SCAN+rVV10": {"highest_filled": -7.93, "lowest_empty": -6.14}, "HSE06-D3(BJ)": {"highest_filled": -8.88, "lowest_empty": -5.8}}, "dipole_e_Å": -0.04}, {"state": "the arriving gas", "is": "a molecule of InC₃H₉", "lengths_Å": {"In145–C154": 2.17}, "stiff_vibrations_per_cm": [1451, 1453, 3031, 3106, 3127], "bonded_neighbours_Å": {"In145": "C146 2.17, C150 2.17, C154 2.17", "C154": "H157 1.09, H155 1.09, H156 1.09, In145 2.17"}, "bader_charges_e": {"In145": 1.23, "C154": -0.38}, "homo_lumo_gap_eV": {"r²SCAN+rVV10": 4.75, "HSE06-D3(BJ)": 5.39}}, {"state": "the adsorbed complex", "is": "a minimum off the path, the lowest that was found with the gas whole, which may lie at another site", "energy_eV": -1.46, "lengths_Å": {"In145–C154": 2.12, "C150–Zn135": 1.98, "In145–F139": 2.23}, "stiff_vibrations_per_cm": [1450, 1459, 3040, 3135, 3144], "bonded_neighbours_Å": {"Zn135": "O127 1.97, C150 1.98, F142 2.00, F137 2.04", "F139": "Zn131 1.96, Zn136 2.28, In145 2.23", "In145": "C154 2.12, C146 2.12, C150 2.68, F139 2.23", "C150": "H153 1.09, H151 1.09, H152 1.10, Zn135 1.98, In145 2.68", "C154": "H157 1.09, H155 1.09, H156 1.09, In145 2.12"}, "bader_charges_e": {"Zn135": 1.2, "F139": -0.78, "In145": 1.35, "C150": -0.43, "C154": -0.37, "sum over the atoms from the gas": 0.41}, "gap_eV": {"r²SCAN+rVV10": 1.75, "HSE06-D3(BJ)": 2.98}, "dipole_e_Å": 0.95, "other_bonds_since_the_reactants": "F108–Zn134, O127–Zn136 and Zn135–C150 formed, and F108–Zn132, O119–Zn135 and In145–C150 parted"}, {"state": "the path's start", "is": "a minimum", "energy_eV": -0.74, "lengths_Å": {"C154–Zn131": 3.12, "In145–F139": 2.45, "In145–C154": 2.2, "F139–Zn131": 1.98, "F139–Zn136": 2.0}}, {"state": "the saddle", "is": "a saddle", "energy_eV": -0.7, "lengths_Å": {"C154–Zn131": 2.66, "In145–F139": 2.35, "In145–C154": 2.24, "F139–Zn131": 2.0, "F139–Zn136": 1.98}, "angles_deg": {"In145–C154–Zn131": 83, "F139–Zn131–C154": 86, "C154–In145–F139": 89, "Zn131–F139–In145": 96, "Zn136–F139–In145": 125}, "imaginary_wavenumber_per_cm": 57, "stiff_vibrations_per_cm": [1416, 1452, 2986, 3049, 3112], "bonded_neighbours_Å": {"Zn131": "F144 1.94, F139 2.00, F122 2.16, F107 2.32, O117 2.04", "Zn136": "O128 1.89, O120 2.04, F141 1.94, F139 1.98", "F139": "Zn136 1.98, Zn131 2.00, In145 2.35", "In145": "C146 2.15, C150 2.16, C154 2.24, F139 2.35", "C154": "H156 1.09, H155 1.09, H157 1.10, In145 2.24"}, "bader_charges_e": {"Zn131": 1.43, "Zn136": 1.39, "F139": -0.78, "In145": 1.32, "C154": -0.43}, "gap_eV": {"r²SCAN+rVV10": 0.65, "HSE06-D3(BJ)": 1.49}, "dipole_e_Å": 0.2}, {"state": "the path's end", "is": "a minimum", "energy_eV": -1.41, "lengths_Å": {"C154–Zn131": 1.93, "In145–F139": 2.17, "In145–C154": 4.14, "F139–Zn131": 3.12, "F139–Zn136": 1.89}, "stiff_vibrations_per_cm": [1450, 1457, 3023, 3106, 3137], "bonded_neighbours_Å": {"Zn131": "F144 1.92, C154 1.93, O117 2.05", "Zn136": "F139 1.89, F141 2.23, F107 2.27, O128 1.89, O120 1.98", "F139": "Zn136 1.89, In145 2.17", "In145": "C150 2.12, C146 2.12, F139 2.17, F141 2.24", "C154": "H155 1.09, H156 1.09, H157 1.09, Zn131 1.93"}, "bader_charges_e": {"Zn131": 1.05, "Zn136": 1.39, "F139": -0.77, "In145": 1.44, "C154": -0.31}, "gap_eV": {"r²SCAN+rVV10": 1.66, "HSE06-D3(BJ)": 2.55}, "dipole_e_Å": 0.6, "other_bonds_since_the_reactants": "F107–Zn136 and F141–In145 formed, and F107–Zn131 and F122–Zn131 parted"}, {"state": "the surface after the step", "is": "a minimum", "lengths_Å": {"C154–Zn131": 1.95}, "stiff_vibrations_per_cm": [1475, 1493, 2902, 3007, 3086], "bonded_neighbours_Å": {"Zn131": "C154 1.95, F144 1.96, O117 1.99", "Zn136": "O128 1.89, O120 2.05, F141 1.95, F107 2.27", "C154": "H157 1.09, H156 1.10, H155 1.11, Zn131 1.95"}, "bader_charges_e": {"Zn131": 1.15, "Zn136": 1.37, "C154": -0.38}, "gap_eV": {"r²SCAN+rVV10": 1.8, "HSE06-D3(BJ)": 2.95}, "band_edges_from_the_vacuum_eV": {"r²SCAN+rVV10": {"highest_filled": -7.8, "lowest_empty": -6.01}, "HSE06-D3(BJ)": {"highest_filled": -8.64, "lowest_empty": -5.68}}, "dipole_e_Å": 0.05, "other_bonds_since_the_reactants": "F107–Zn136 formed, and F107–Zn131 parted"}, {"state": "the leaving gas", "is": "a molecule of InC₂H₆F", "lengths_Å": {"In145–F139": 1.99}, "bonded_neighbours_Å": {"F139": "In145 1.99", "In145": "F139 1.99, C150 2.13, C146 2.13"}, "bader_charges_e": {"F139": -0.77, "In145": 1.41}, "homo_lumo_gap_eV": {"r²SCAN+rVV10": 5.31, "HSE06-D3(BJ)": 6.0}}]}, "structures": {"about": "Positions in Å of the reacting groups and the atoms that hold them, with the vacuum along +z. The minima and saddles are r²SCAN+rVV10's. The slab is periodic in its plane, so two bonded atoms may be printed a cell apart.", "the path's start": "F107 -1.08 4.79 15.88; O117 0.61 7.15 16.32; O120 -2.80 1.63 16.26; F122 1.87 4.46 16.84; O128 0.22 1.72 17.06; Zn131 0.24 5.57 17.50; Zn136 -1.46 2.38 17.63; F139 -0.91 4.17 18.32; F141 -2.43 1.21 18.82; F144 1.34 6.46 18.80; In145 -1.75 5.07 20.44; C146 -0.13 4.13 21.53; H147 -0.16 4.43 22.58; H148 -0.21 3.05 21.48; H149 0.82 4.45 21.11; C150 -3.78 4.32 20.32; H151 -3.85 3.55 19.54; H152 -4.12 3.88 21.26; H153 -4.46 5.14 20.06; C154 -1.45 7.09 19.65; H155 -2.35 7.70 19.76; H156 -0.61 7.60 20.14; H157 -1.22 7.08 18.57", "the saddle": "F107 -1.08 4.80 15.91; O117 0.62 7.16 16.34; O120 -2.80 1.62 16.25; F122 1.83 4.49 16.85; O128 0.26 1.66 17.06; Zn131 0.19 5.65 17.65; Zn136 -1.43 2.31 17.60; F139 -0.82 4.05 18.31; F141 -2.42 1.18 18.82; F144 1.51 6.44 18.82; In145 -1.58 5.04 20.31; C146 0.08 4.33 21.49; H147 0.02 4.70 22.51; H148 0.09 3.24 21.52; H149 1.02 4.69 21.05; C150 -3.66 4.45 20.31; H151 -3.82 3.69 19.54; H152 -3.96 4.03 21.27; H153 -4.28 5.31 20.09; C154 -1.23 7.05 19.40; H155 -2.20 7.55 19.52; H156 -0.50 7.52 20.07; H157 -0.91 7.37 18.40", "the path's end": "F107 -1.24 4.36 16.00; O117 0.62 7.23 16.38; O120 -2.89 1.62 16.20; F122 2.47 4.14 17.10; O128 0.21 1.76 16.99; Zn131 -0.22 6.46 18.09; Zn136 -1.50 2.52 17.30; F139 -1.37 3.65 18.80; F141 -2.40 1.14 18.81; F144 1.44 6.87 18.96; In145 -2.06 2.53 20.53; C146 -0.21 1.72 21.16; H147 -0.08 1.75 22.24; H148 -0.15 0.68 20.82; H149 0.58 2.29 20.68; C150 -4.01 3.36 20.71; H151 -4.58 3.09 19.82; H152 -4.53 3.01 21.59; H153 -3.92 4.45 20.75; C154 -1.82 6.44 19.17; H155 -2.64 5.83 18.81; H156 -1.49 6.03 20.13; H157 -2.15 7.47 19.32", "the deeper bound state": "F107 -1.70 4.04 15.92; Zn110 1.47 2.96 16.14; Zn115 3.52 5.55 16.14; O117 0.66 7.41 16.37; O120 -2.97 1.54 16.17; F122 0.72 4.88 15.88; O128 0.21 1.88 17.00; Zn131 0.13 5.92 17.55; Zn132 4.45 2.98 17.39; Zn133 2.16 8.11 17.45; Zn136 -1.55 2.49 17.30; F139 2.67 4.11 17.31; F141 -2.39 1.44 18.72; F142 5.02 4.45 18.82; F144 1.72 6.61 18.77; In145 3.34 5.57 19.95; C146 2.24 3.85 20.51; H147 2.75 3.33 21.31; H148 1.25 4.15 20.85; H149 2.15 3.18 19.65; C150 4.46 7.33 20.35; H151 3.85 8.02 20.94; H152 5.37 7.09 20.90; H153 4.72 7.80 19.40; C154 -0.97 4.82 18.71; H155 -2.02 4.68 18.41; H156 -0.46 3.85 18.81; H157 -1.02 5.23 19.72"}, "notes_on_the_results": {"doubts": ["The path's start lies 0.72 eV above the adsorbed complex. No path up to it was converged, so a higher saddle may lie there.", "By the adsorbed complex, F108–Zn132 parted too. The equation doesn't show that, and the energies include it.", "In the adsorbed complex a ligand has all but passed to another Zn atom, so the adsorption energy includes most of its transfer.", "The barrier counts from a state in which one of the gas's ligands is also bonded to another metal atom than the reacting one, and so includes its release from there.", "This path leaves the surface 0.35 eV above its lowest form, so its reaction energy, and any rise to its products, overstate what the exchange has to cost once the metal atom can move.", "In the adsorbed complex, from which the barrier counts, a CH₃ is on Zn135, which has moved 2.1 Å from its site and let go of O119. "]}, "run_times": ["search for a molecule's low forms with the learned potential OrbMol-v2, 2 runs (10 to 13 atoms): 16 to 18 s each on 8 vCPUs (AMD EPYC).", "search for the step's paths with the learned potential PET-MAD and D3(BJ) (157 atoms): 4,866 s on 16 vCPUs (AMD EPYC).", "r²SCAN+rVV10 relaxation, with the learned potential PET-MAD choosing the steps, 20 runs (144 to 157 atoms): 44 to 395 s each on 16 vCPUs (AMD EPYC, AMD EPYC 9755, Intel Xeon).", "r²SCAN+rVV10 single point, with a search for lower electronic states, 23 runs (144 to 157 atoms): 88 to 423 s each on 16 vCPUs (AMD EPYC, AMD EPYC 9755, Intel Xeon, Intel Xeon Platinum 8259CL).", "r²SCAN+rVV10 relaxation of a molecule in the DFT code, with the learned potential PET-MAD choosing the steps, 3 runs (10 to 13 atoms): 26 to 67 s each on 8 vCPUs (AMD EPYC, Intel Xeon).", "r²SCAN+rVV10 single point of a molecule in the DFT code, with a search for lower electronic states, 5 runs (10 to 13 atoms): 39 to 110 s each on 8 vCPUs (AMD EPYC, Intel Xeon).", "r²SCAN+rVV10 search for saddles and their ends in the DFT code, with the learned potential PET-MAD choosing the steps (157 atoms): 2,413 s on 16 vCPUs (AMD EPYC).", "rev-vdW-DF2 single point of a molecule in the DFT code, with a search for lower electronic states, 4 runs (10 to 13 atoms): 19 to 43 s each on 8 vCPUs (AMD EPYC).", "RPBE single point of a molecule in the DFT code, with a search for lower electronic states, 4 runs (10 to 13 atoms): 10 to 28 s each on 8 vCPUs (AMD EPYC).", "HSE06-D3(BJ) single point of a molecule in the DFT code, with a search for lower electronic states, 3 runs (10 to 13 atoms): 25 to 63 s each on 8 vCPUs (AMD EPYC).", "rev-vdW-DF2 single point, with a search for lower electronic states, 6 runs (144 to 157 atoms): 48 to 180 s each on 16 vCPUs (AMD EPYC, AMD EPYC 9755, Intel Xeon).", "RPBE single point, with a search for lower electronic states, 6 runs (144 to 157 atoms): 33 to 117 s each on 16 vCPUs (AMD EPYC, AMD EPYC 9755).", "HSE06-D3(BJ) single point, with a search for lower electronic states, 5 runs (144 to 157 atoms): 15 to 26 s each on one H100.", "rev-vdW-DF2 single points on 4 structures in the DFT code, with a search for lower electronic states (157 atoms): 650 s on 16 vCPUs (Intel Xeon).", "RPBE single points on 4 structures in the DFT code, with a search for lower electronic states (157 atoms): 338 s on 16 vCPUs (Intel Xeon 6975P-C).", "HSE06-D3(BJ) single points on 4 structures in the DFT code, with a search for lower electronic states (157 atoms): 4,650 s on 16 vCPUs (Intel Xeon).", "r²SCAN+rVV10 force constants by finite differences in the DFT code, 6 runs (144 to 157 atoms): 906 to 2,600 s each on 16 vCPUs (AMD EPYC, AMD EPYC 9755, Intel Xeon).", "r²SCAN+rVV10 force constants by finite differences in the DFT code, 2 runs (10 to 13 atoms): 94 to 624 s each on 8 vCPUs (AMD EPYC, Intel Xeon).", "search for bound states with the learned potential PET-MAD and D3(BJ), 2 runs (157 atoms): 407 to 559 s each on 16 vCPUs (AMD EPYC 9755, Intel Xeon).", "ωB97M-V single point, with a search for lower electronic states, 2 runs (157 atoms): 37 to 39 s each on one H100.", "search for low forms with the learned potential PET-MAD and D3(BJ), 4 runs (141 to 147 atoms): 1,595 to 4,819 s each on 16 vCPUs (AMD EPYC).", "search for low forms with the learned potential PET-MAD and D3(BJ) (144 atoms): 1,918 s on 32 vCPUs (AMD EPYC).", "HSE06-D3(BJ) single point, with a search for lower electronic states (144 atoms): 15 s on one H200.", "ωB97M-V single point, with a search for lower electronic states (144 atoms): 29 s on one H200.", "r²SCAN+rVV10 relaxation of a molecule in the DFT code, with the learned potential OrbMol-v2 choosing the steps, 2 runs (10 to 13 atoms): 21 to 29 s each on 16 vCPUs (AMD EPYC).", "HSE06-D3(BJ) single point of a molecule in the DFT code, with a search for lower electronic states (13 atoms): 15 s on one H200.", "ωB97M-V single point of a molecule in the DFT code, with a search for lower electronic states, 2 runs (10 to 13 atoms): 16 to 29 s each on one H200.", "a run of the DFT code that needed more memory (10 atoms): 86 s on 8 vCPUs (AMD EPYC)."]}